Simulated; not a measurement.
{"formula": "C22H13BrO3", "space_group": "P-1", "property": "effective masses", "method": {"name": "r²SCAN+rVV10 without spin–orbit coupling or phonons, as the bare bands' conductivity masses, averaged over each edge's carriers at 300 K", "program": "The DFT code and BoltzTraP2 26.3.1"}, "notes": ["A carrier's mass is the harmonic mean over directions.", "The distance to the next band is the least at one k-point, among the states within 0.1 eV of the edge.", "A density-of-states mass gives the effective density of states at 300 K, and can lie under the conductivity mass where a band isn't parabolic.", "Values are capped at 50 mₑ. A heavier mass is only rough, and the interpolation's noise can make it far too light.", "Coordinates of k are in the reciprocal axes of the conventional cell."], "caution": "The crystal's structure or ground state is in some doubt; see the notes after the results.", "values": {"electron_mass_mₑ": 9.7, "electron_masses_by_direction_mₑ": {"at 8° from a": 4.3, "at 15° from the normal to the ab plane": 18, "at 19° from b": 46}, "electron_density_of_states_mass_mₑ": 7.2, "effective_density_of_conduction_states_at_300_K_per_cm3": 4.9e+20, "conduction_bottom_at": "zone-boundary point k = (0.5, 0, 0)", "distance_to_the_next_conduction_band_eV": 0.18, "hole_mass_mₑ": 11, "hole_masses_by_direction_mₑ": {"at 6° from b": 4.9, "at 12° from the normal to the bc plane": 14, "normal to the ab plane": "over 50"}, "hole_density_of_states_mass_mₑ": 9.4, "effective_density_of_valence_states_at_300_K_per_cm3": 7.3e+20, "valence_top_at": "near k = (0.36, 0.07, 0.28)", "distance_to_the_next_valence_band_eV": 0.04}, "structure": {"cell": {"a": 6.825, "b": 10.139, "c": 12.382, "alpha": 75.17, "beta": 76.63, "gamma": 79.74}, "sites": [["C", "2i", 0.0317, 0.2475, 0.453], ["C", "2i", 0.0545, 0.6831, 0.4609], ["C", "2i", 0.0763, 0.8418, 0.5719], ["C", "2i", 0.1816, 0.7556, 0.0382], ["C", "2i", 0.1844, 0.8526, 0.0984], ["C", "2i", 0.2281, 0.79, 0.9195], ["C", "2i", 0.2365, 0.0803, 0.1129], ["C", "2i", 0.235, 0.9834, 0.0416], ["C", "2i", 0.2488, 0.7029, 0.398], ["C", "2i", 0.2698, 0.2203, 0.0517], ["C", "2i", 0.2689, 0.8637, 0.5089], ["C", "2i", 0.2751, 0.9201, 0.8618], ["C", "2i", 0.2801, 0.0193, 0.9215], ["C", "2i", 0.3123, 0.4706, 0.6594], ["C", "2i", 0.3178, 0.2556, 0.9369], ["C", "2i", 0.3272, 0.1583, 0.8671], ["C", "2i", 0.3413, 0.6223, 0.3106], ["C", "2i", 0.3558, 0.7958, 0.4214], ["C", "2i", 0.3691, 0.3914, 0.8636], ["C", "2i", 0.3929, 0.2209, 0.7557], ["C", "2i", 0.4334, 0.3664, 0.7424], ["C", "2i", 0.4471, 0.1683, 0.6509], ["H", "2i", 0.0261, 0.3881, 0.5584], ["H", "2i", 0.0075, 0.8953, 0.6395], ["H", "2i", 0.1422, 0.6542, 0.083], ["H", "2i", 0.1432, 0.8315, 0.1905], ["H", "2i", 0.1831, 0.2628, 0.4046], ["H", "2i", 0.1498, 0.4667, 0.6914], ["H", "2i", 0.2249, 0.7153, 0.8713], ["H", "2i", 0.2355, 0.4691, 0.8702], ["H", "2i", 0.3042, 0.9462, 0.7699], ["H", "2i", 0.3507, 0.9367, 0.5251], ["H", "2i", 0.3513, 0.4487, 0.5745], ["H", "2i", 0.3446, 0.5746, 0.652], ["H", "2i", 0.4876, 0.4286, 0.8896], ["O", "2i", 0.2128, 0.0432, 0.2171], ["O", "2i", 0.2487, 0.5453, 0.2862], ["O", "2i", 0.3403, 0.1019, 0.624], ["Br", "2i", 0.2508, 0.3499, 0.1402]], "relaxed_in": "r²SCAN+rVV10", "starting_structure": "a measured one from the Crystallography Open Database"}, "ground_state": {"method": "r²SCAN+rVV10", "program": "dft", "energy_above_hull_meV_per_atom": 238, "magnetic_order": "none"}, "notes_on_the_results": {"notes": ["The valence band comes within 0.02 eV of its top at the zone-boundary point k = (0.5, 0, 0) too.", "Holes, whose edge lies at a point near k = (0.36, 0.07, 0.28): 4.90 mₑ at 6° from b, 14.1 at 12° from the normal to the bc plane and 190 normal to the ab plane, with a harmonic mean of 10.7. Their band comes within 0.02 eV of that edge at the zone-boundary point k = (0.5, 0, 0), where the gap counts as direct. Their density-of-states mass, with all bands and valleys, is 9.45 mₑ. At the edge's own wavevector, the next band lies 0.25 eV lower. Among the states within 0.1 eV of the edge, that vertical distance falls to about 0.04 eV.", "The remaining notes are on the crystal's structure and ground state.", "In our tests on crystals of molecules, so narrow a gap in r²SCAN+rVV10 was typically 25 to 40% narrower than HSE06's, which may itself be too narrow."], "on_the_method": {"known_error": "We have no test on crystals of molecules or on bands as narrow as its electrons' and holes', whose masses depend strongly on the functional, and whose real carriers often hop as small polarons."}}, "run_times": {"this_property": ["r²SCAN+rVV10 single point with band energies, 6 runs (78 atoms, 18 k-points): from 14 s (bands at 1 k-point) to 1.9 min (bands at 320 k-points) on 16 vCPUs (Intel Xeon), summing to 7.0 min.", "BoltzTraP2, band interpolation and Boltzmann transport (78 atoms, 5 bands, 463 irreducible k-points): 5 s on 4 vCPUs (AMD EPYC).", "Together these used 1.9 vCPU-hours."]}}